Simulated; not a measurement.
{"step": "MoH2(EtCp)2* → MoH(EtCp)2* + H*", "covered_by": "CO*, 16 in the cell, or 9.1 a nm²", "abbreviations": {"EtCp": "ethylcyclopentadienyl, C7H9"}, "face": "Mo(110)", "about": "Part of a network of reactions for the thermal atomic layer deposition of Mo on itself. The slab was cut from the crystal at rev-vdW-DF2's lattice (a = 3.149 Å), and is 6.7 Å thick, with its lowest 50% of atoms held. In rev-vdW-DF2's tests of this slab with Cl, CO and an adatom, a finer k-mesh than the energies' moved an energy of adsorption by up to 0.03 eV (1.5%), a wider cell (where the site was the same) by 0.02 eV (0.8%), and more held layers by 0.02 eV (0.9%), where the percentages are of those energies' mean size. ", "method": "Plane-wave PAW DFT in our DFT code. rev-vdW-DF2 made the structures and vibrations, from starts that learned potentials proposed, and r²SCAN+rVV10, optB88-vdW and RPBE are single points on those structures. optB88-vdW is close kin to rev-vdW-DF2, so their agreement shows little. RPBE has no dispersion, so it binds large fragments too weakly, to the slab and to each other. A star marks what is adsorbed. Energies are electronic, with no zero-point energy unless they say so. PET-MAD ran with D3 dispersion. The slab is Mo100, with its lowest 50 atoms held, in a cell of 1.75 nm² by 27.5 Å, with a dipole correction. Its k-mesh is 2×2 shifted for structures and 3×3 for energies, which are extrapolated from a Gaussian smearing of 0.2 eV. Each energy had a search for lower electronic states. rev-vdW-DF2's also tested for a magnet, and the other methods have spin only where it found one. In a bond or a structure the slab's atoms are marked (s) and the layer's (l), and z is from the slab's highest atom under the layer alone. Atoms count as bonded within 1.22 times the sum of their covalent radii plus 0.1 Å, and hollows of different stacking aren't told apart. Wavenumbers are with the slab held still, so by the reduced mass the stretch of a bond to one of its atoms is too low, by up to about half where that atom is much the lighter. The layer is held still too, so the stretch of a heavy atom's bond to one of its light atoms can be several times too low. The layer's copies are spectators, and whatever the equation names is added to them. Every structure has that same count, which stay whole on the slab but are arranged anew, and its energy is taken against the layer alone, as its own search arranged it, which needn't be the lowest way. What is added can squeeze the spectators into the rest of a small cell, which can cost more than on a wide face at this coverage. Only a metal atom that is added, bare or in a complex, may bond to spectators, and not if one of its ligands is their like. Any other bond to one counts as another species, and so as another step. Whether such a layer would form, or last at a process's temperature, isn't tested here. Each reactant and product is at its lowest found, in a cell of its own with the whole layer. But MoH2(EtCp)2* was sought by landing the free molecule, so a lower form may lie behind a barrier. A path may pass through such a form, and the values still count from the given one.", "the_layer_alone_in_rev-vdW-DF2": {"copies_by_their_bonds": {"C to 1 Mo": 5, "C to 3 Mo": 4, "C to 2 Mo": 3, "C to 2 Mo; O to 1 Mo": 2, "C to 3 Mo; O to 1 Mo": 1, "C to 4 Mo; O to 2 Mo": 1}}, "search": "The learned potential PET-MAD began 18 scans and 40 guesses with the bonds half made, tried tops in 64 further arrangements of the spectators, and refined the lowest. Another search began from a low pose of MoH2(EtCp)2* that DFT had relaxed. DFT tried only the lowest few paths, and a lower one may exist. Moves between sites, of the spectators too, are taken to be faster than the step.", "known_errors": ["Against 15 barriers of small molecules on Ru, Rh, Ir and NiAl, derived from measurements (three are those of functionals that match molecular beams, one of them RPBE), the mean absolute error was 0.41 eV (46% of the mean size) in rev-vdW-DF2, 0.50 (55%) in r²SCAN+rVV10, 0.35 (39%) in optB88-vdW and 0.16 (18%) in RPBE. On average rev-vdW-DF2 put the 7 from the gas 0.56 eV (77%) too low, the 5 splittings on the surface 0.29 eV (31%) too low and the 3 recombinations 0.28 eV (22%) too high. In rev-vdW-DF2, 29 differences between them of over 0.2 eV (0.87 on average) were 58% off, and 86% had the right sign. So rev-vdW-DF2 missed our pass mark (0.2 eV and 25%, with differences under 50% off and 85% right in sign). RPBE met it. Trends between faces are barely tested. No measured case had a halogen, a precursor or a large ligand, or was on Mo or a silicide.", "In all 26 whole reactions that were checked against tabulated enthalpies (of metal halides, carbonyls and RuO₄), all four methods put the way from the gaseous precursor to the film too far uphill, by a mean 1.6 to 1.9 eV a molecule (47% to 57% of the mean size). Their spread doesn't show this error, and how it's shared among the steps is unknown.", "That check is of clean faces. Among spectators only two values were checked, water's binding among O on Ru and CO's barrier to burning among O on Rh (with 0.44 of a layer, against the measured 0.5), and the mean absolute error was 0.18 eV (20% of the mean size) in rev-vdW-DF2, 0.33 (37%) in r²SCAN+rVV10, 0.18 (21%) in optB88-vdW and 0.27 (30%) in RPBE. These are too few for a pass.", "A lower arrangement may exist. A fragment that is no step's reactant has seldom had such a start.", "Of 161 random states and tops on covered faces, a search twice as long from another seed found one lower by over 0.1 eV for 29 (18%), by 1.12 eV at most, and only a higher one for 25. It found one for 1 of the 2 that had none.", "In 14 random cases with no spin in the narrower cells, VASP's r²SCAN+rVV10 gave the saddles' heights over their two ends within 0.008 eV of this program's on average (1.0% of their mean size), and 0.04 eV at worst."], "outcome": "The top is a saddle that was converged on DFT's forces, with a negative curvature along its mode. DFT relaxations from its two sides gave the structures before and after it. Those could stop at 0.05 eV/Å, so either may be a shelf and no true minimum.", "top_above_the_reactants_eV": {"covered": {"rev-vdW-DF2": 0.5, "r²SCAN+rVV10": 0.47, "optB88-vdW": 0.66, "RPBE": 0.77, "range": "0.30 eV, 50% of their mean size (0.19 eV without RPBE)"}, "clean": {"rev-vdW-DF2": 0.16, "r²SCAN+rVV10": 0.18, "optB88-vdW": 0.16, "RPBE": 0.21}}, "top_above_the_free_molecule_eV": {"covered": {"rev-vdW-DF2": -2.85, "r²SCAN+rVV10": -3.33, "optB88-vdW": -2.57, "RPBE": 1.65, "range": "4.98 eV, 192% of their mean size (0.76 eV without RPBE)", "signs": "differ, but only by RPBE's"}, "clean": {"rev-vdW-DF2": -4.62, "r²SCAN+rVV10": -5.05, "optB88-vdW": -4.43, "RPBE": -1.96}}, "rise_of_the_top_from_the_clean_face_eV": {"rev-vdW-DF2": 1.77, "r²SCAN+rVV10": 1.71, "optB88-vdW": 1.85, "RPBE": 3.61, "range": "1.90 eV, 85% of their mean size (0.14 eV without RPBE)", "signs": "agree"}, "entrance": "PET-MAD pressed the molecule through the layer onto the slab and lifted it off in several ways, and DFT relaxed only the highest point of the lowest one or two, with the height of its centre held and springs that keep its bonds from stretching far, which can raise it. A point whose layer then moved by over 0.8 Å is passed over, so the easiest way in may be lower. It lay 4.5 Å from the slab, and at -0.82 eV against the free molecule in rev-vdW-DF2. So no clear barrier over the gas was seen, but the potential may hide one further in. The layer moved by up to 0.4 Å in that relaxation, so a point further in may lie higher.", "rates": {"about": "By transition-state theory, at kT/h over the highest in free energy of the top and the two sides, with no tunnelling, diffusion or count of equivalent paths. Where two fragments meet, a constant is per site, and is to be multiplied by both coverages. The adsorbate's atoms vibrate harmonically on a rigid slab, with imaginary modes and those under 50 cm⁻¹ raised to that, which understates the entropy of what is loosely bound. They leave out the layer's own vibrations and the entropy of its arrangements. The products apart have no energy here, so no rise to them is counted.", "°C": [200, 300, 400], "forward": {"rev-vdW-DF2_zero_point_change_to_the_top_eV": -0.06, "rev-vdW-DF2_prefactor_over_the_top_at_300_°C_per_s": "2.9e+12", "log10_rate_constant_per_s": {"rev-vdW-DF2": [7.7, 8.6, 9.2], "r²SCAN+rVV10": [8.0, 8.9, 9.4], "optB88-vdW": [6.0, 7.2, 8.0], "RPBE": [4.8, 6.2, 7.2], "range": [3.2, 2.7, 2.2], "range_without_RPBE": [2.0, 1.7, 1.4]}}, "from_the_gas": {"about": "Of an ideal gas that is trapped at every collision, and then either leaves or takes this step, on 15 sites a nm². It assumes a free way to where the path begins, which may be a ready hole in the layer, so the real chance may be orders of magnitude lower.", "collisions_per_site_and_s_at_10_Pa": [4800.0, 4400.0, 4000.0], "log10_chance_per_collision_if_the_way_in_is_free": {"rev-vdW-DF2": [0.0, 0.0, 0.0], "r²SCAN+rVV10": [0.0, 0.0, 0.0], "optB88-vdW": [0.0, 0.0, 0.0], "RPBE": [-24.6, -21.5, -19.3], "range": [24.6, 21.5, 19.3], "range_without_RPBE": [0.0, 0.0, 0.0]}}}, "in_rev-vdW-DF2": {"apart": {"MoH2(EtCp)2*": "Mo to 3 Mo; C to 1 Mo; C to 2 Mo (×4); H to 1 Mo (×2); Mo to a spectator's C"}, "along_the_path": {"before": {"eV_against_the_top_on_the_structures_mesh": -0.33, "parting_Mo1–H34_Å": 1.83, "bonded": "Mo to 3 Mo; C to 1 Mo; C to 2 Mo (×4); H to 1 Mo (×2); Mo to a spectator's C"}, "top": {"eV_against_the_top_on_the_structures_mesh": 0.0, "parting_Mo1–H34_Å": 2.7, "bonded": "Mo to 3 Mo; C to 1 Mo; C to 2 Mo (×4); H to 2 Mo; H to 1 Mo; Mo to a spectator's C"}, "after": {"eV_against_the_top_on_the_structures_mesh": -0.38, "parting_Mo1–H34_Å": 3.96, "bonded": "Mo to 3 Mo; C to 1 Mo; C to 2 Mo (×4); H to 3 Mo; H to 1 Mo; Mo to a spectator's C"}}, "at_the_top": {"bonds_to_the_slab_Å": {"Mo1–Mo(s)": [2.67, 3.01, 3.07], "C9–Mo(s)": [2.21], "C10–Mo(s)": [2.33, 2.6], "C12–Mo(s)": [2.3, 2.48], "C14–Mo(s)": [2.35, 2.47], "C16–Mo(s)": [2.31, 2.44], "H34–Mo(s)": [1.84, 2.0], "H35–Mo(s)": [1.95]}, "own_bonds_Å": {"C2–C6": 1.53, "C6–C9": 1.52, "C9–C10": 1.47, "C10–C12": 1.5, "Mo1–C14": 2.49, "C12–C14": 1.49, "Mo1–H15": 2.06, "C9–C16": 1.47, "C14–C16": 1.54, "C18–C22": 1.53, "Mo1–C25": 2.48, "C22–C25": 1.5, "Mo1–C26": 2.37, "C25–C26": 1.43, "Mo1–C28": 2.3, "C26–C28": 1.42, "Mo1–C30": 2.31, "C28–C30": 1.43, "Mo1–C32": 2.4, "C25–C32": 1.43, "C30–C32": 1.42, "Mo1–H35": 1.78}, "bader_charge_e": -0.52, "bader_charges_e": {"Mo1": 1.13, "C2": 0.03, "C6": 0.06, "C9": -0.17, "C10": -0.25, "C12": -0.28, "C14": -0.39, "C16": -0.29, "C18": 0.03, "C22": 0.05, "C25": -0.11, "C26": -0.13, "C28": -0.12, "C30": -0.11, "C32": -0.13}, "work_function_eV": {"the_layer_alone": 6.41, "with_it": 5.14}, "wavenumbers_cm-1": "292i 59 75 85 96 115 124 140 142 148 159 179 205 220 224 229 254 267 305 312 320 341 367 388 427 429 541 565 578 582 594 616 623 680 706 752 760 809 813 816 825 829 863 875 896 904 910 944 949 950 974 978 1026 1028 1029 1035 1043 1051 1056 1067 1078 1131 1141 1192 1198 1219 1228 1246 1252 1282 1302 1310 1322 1352 1360 1365 1376 1397 1423 1425 1441 1451 1452 1458 1464 1505 1525 2784 2924 2942 2960 2962 2969 3005 3022 3023 3037 3046 3075 3085 3099 3139 3145 3158 3166", "to_the_nearest_spectators_Å": ["Mo1–C(l) 2.01", "H34–C(l) 2.21", "H29–O(l) 2.24"], "structure_Å": "Mo1 0.00 0.00 2.22; C2 2.23 -5.22 4.61; H3 1.61 -4.38 4.95; H4 1.55 -6.06 4.38; H5 2.87 -5.54 5.44; C6 3.09 -4.86 3.40; H7 3.61 -5.78 3.09; H8 3.88 -4.14 3.68; C9 2.30 -4.26 2.25; C10 0.93 -4.69 1.92; H11 0.55 -5.60 2.40; C12 0.03 -3.50 1.85; H13 -0.86 -3.52 2.49; C14 0.90 -2.30 1.90; H15 0.83 -1.76 2.87; C16 2.34 -2.84 1.90; H17 3.10 -2.23 2.40; C18 2.34 -1.73 5.55; H19 2.67 -2.63 6.08; H20 2.92 -1.66 4.62; H21 2.61 -0.86 6.17; C22 0.84 -1.76 5.30; H23 0.55 -2.67 4.74; H24 0.30 -1.85 6.26; C25 0.29 -0.54 4.62; C26 1.03 0.63 4.26; H27 2.10 0.76 4.33; C28 0.10 1.62 3.84; H29 0.34 2.65 3.56; C30 -1.21 1.05 3.88; H31 -2.14 1.57 3.64; C32 -1.09 -0.29 4.34; H33 -1.91 -0.99 4.49; H34 -2.07 -1.34 1.12; H35 1.67 0.34 1.68; Mo(s) -0.70 -1.96 0.05; Mo(s) -1.72 0.57 -0.26; Mo(s) 1.05 0.72 -0.13; Mo(s) 2.75 -4.42 0.09; Mo(s) 0.09 -4.47 -0.24; Mo(s) 1.93 -1.91 -0.17; Mo(s) -3.50 -1.97 -0.13; C(l) -0.67 1.61 1.23; C(l) -3.75 -0.01 1.63; O(l) 1.37 4.37 2.56"}}, "notes": ["In RPBE the reactant lies above the free molecule at this structure, so barriers and rates from that state mean little there."], "doubts": ["Some of these results are doubtful; see the notes after them."], "notes_on_the_results": {"doubts": ["MoH2(EtCp)2* has a ring that lies on the surface, and holds its Mo by only one carbon, so it's well on the way to splitting.", "In rev-vdW-DF2 1 of 6 starts of MoH2(EtCp)2* didn't stay as they were. The lowest of those became MoH2(EtCp)* + (EtCp)*, 1.03 eV above the given state, which may be short-lived.", "MoH2(EtCp)2* on the clean face has a ring that lies on the slab, and holds its Mo by only one carbon, so it's well on the way to splitting.", "On PET-MAD 36 of 112 starts of MoH2(EtCp)2* on the clean face broke up, so it may split as it lands. Its state is only the lowest that stayed whole."]}, "run_times": ["a search for a fragment's layers with the learned potential PET-MAD (166 atoms): 9,360 s on 16 vCPUs (AMD EPYC).", "anneals by molecular dynamics, and relaxations with a learned potential, and not DFT (132 atoms): 78 s on one shared H100.", "relaxations with a learned potential, and not DFT (132 atoms): 2 s on one shared H100.", "rev-vdW-DF2 relaxation of a slab in our DFT code, 4 runs (132 atoms): 332 to 587 s each on 16 vCPUs (AMD EPYC, Intel Xeon).", "rev-vdW-DF2 single point on a slab in our DFT code, with a search for lower electronic states, 2 runs (132 atoms): 164 to 453 s each on 16 vCPUs (AMD EPYC, Intel Xeon).", "a search for a fragment's poses with the learned potential PET-MAD (135 atoms): 2,221 s on 16 vCPUs (Intel Xeon).", "a search for a step's saddles with the learned potential PET-MAD, 3 runs (135 to 167 atoms): 1,314 to 4,205 s each on 16 vCPUs (Intel Xeon).", "a search for a fragment's poses among spectators with the learned potential PET-MAD (167 atoms): 2,790 s on 16 vCPUs (AMD EPYC).", "rev-vdW-DF2 search for a saddle and its ends in our DFT code, with the learned potential PET-MAD choosing the steps, 2 runs (167 atoms): 2,953 to 7,301 s each on 16 vCPUs (Intel Xeon).", "a run of our DFT code that needed more memory, 2 runs (132 to 167 atoms): 203 to 543 s each on 16 vCPUs (AMD EPYC, Intel Xeon).", "rev-vdW-DF2 single point on a slab in our DFT code, with a search for lower electronic states, 2 runs (132 to 167 atoms): 371 to 1,333 s each on 32 vCPUs (AMD EPYC, Intel Xeon).", "r²SCAN+rVV10 single point on a slab in our DFT code, with a search for lower electronic states, 2 runs (132 to 167 atoms): 353 to 921 s each on 16 vCPUs (AMD EPYC, Intel Xeon).", "optB88-vdW single point on a slab in our DFT code, with a search for lower electronic states, 2 runs (132 to 167 atoms): 203 to 378 s each on 16 vCPUs (Intel Xeon).", "RPBE single point on a slab in our DFT code, with a search for lower electronic states, 2 runs (132 to 167 atoms): 230 to 350 s each on 16 vCPUs (Intel Xeon).", "rev-vdW-DF2 force constants of an adsorbate by finite differences in our DFT code, 6 runs (167 atoms): 1,511 to 2,594 s each on 16 vCPUs (AMD EPYC, Intel Xeon)."]}